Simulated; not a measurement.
{"formula": "In2Te3", "space_group": "Imm2", "property": "an insulator's quasiparticle gap, as photoemission measures it", "method": {"name": "G₀W₀, starting from the crystal as relaxed in r²SCAN+rVV10", "program": "dft", "settings": {"start": "r²SCAN"}, "as_run": ["G₀W₀ from r²SCAN, by the DFT code, on the structure that r²SCAN+rVV10 relaxed in the DFT code, with the screening's full dependence on frequency and without spin–orbit coupling or phonons."], "by_quantity": ["band gap, least direct gap: G₀W₀ from r²SCAN"], "in_general": "One step of many-body perturbation theory corrects a starting functional's band edges for screened exchange and correlation. Excitons, phonons and spin–orbit coupling, which usually lower absorption edges, are left out. Started from r²SCAN it averaged 0.1 eV above 24 simple solids' measured gaps, and started from HSE06 0.3, scattering by 0.2. From r²SCAN, shallow filled d levels left gaps too narrow, by 1.4 eV in CuCl and 0.5 in ZnO, probably partly because our basis is incomplete. The DFT code calculates the quasiparticle levels. Our own scripts extrapolate them in plane waves and k-points, interpolate the corrections onto the crystal's denser bands, and for heavy atoms may estimate spin–orbit coupling from its effect in r²SCAN.", "caveats": ["The real crystal is zinc blende with a third of its In sites empty, at random or in a large superstructure. This is a small ordered model of it, in Imm2."]}, "notes": ["G₀W₀ from r²SCAN, by the DFT code, on the structure that r²SCAN+rVV10 relaxed in the DFT code, with the screening's full dependence on frequency and without spin–orbit coupling or phonons."], "structure": {"cell": {"a": 4.377, "b": 13.18, "c": 6.246}, "sites": [["In", "4d", 0, 0.16, 0], ["Te", "2a", 0, 0, 0.2784], ["Te", "4d", 0, 0.3502, 0.2086]], "relaxed_in": "r²SCAN+rVV10", "starting_structure": "a calculated one from the Materials Project"}, "values": {"band_gap_by_G₀W₀_from_r²SCAN_in_eV": 1.13, "least_direct_gap_by_G₀W₀_from_r²SCAN_in_eV": 1.18, "excess_of_the_least_direct_gap_over_the_band_gap_by_G₀W₀_from_r²SCAN_in_eV": 0.05}, "notes_on_the_results": {"notes": ["Band gap by G₀W₀: 1.13 eV, indirect, from the zone-boundary point k = (0, 1, 0) to Γ. The least direct gap is 1.18 eV, at Γ. Other k-points, in another valley or along a flat band, lie so near an edge in energy that whether the gap is direct is too close to tell. Taken at face value, the valence band is 0.05 eV lower at Γ than at the zone-boundary point k = (0, 1, 0). Here k is in the reciprocal axes of the conventional cell.", "In r²SCAN without rVV10, G₀W₀'s two edge states lie 0.58 eV apart. With bare exact exchange in place of r²SCAN's exchange and correlation they would lie 5.9 eV apart, so screening takes back 4.8 eV. The quasiparticles' weights Z are 0.74 at the top and 0.78 at the bottom.", "Convergence: 72 k-points, with the screening and the empty bands cut off at 100 eV, give an unconverged 1.09 eV. Extrapolating the mesh, from 32 and 72 points, changes that by +0.04 eV. Extrapolating the basis, by runs with harder PAW files and cutoffs of up to 260 eV on a coarser mesh, and by a remainder that is fitted to higher cutoffs in small cells, changes it by +0.01 eV. The numerical error is about ±0.06 eV, mostly from the basis.", "Spin–orbit coupling narrows r²SCAN's gap by 0.03 eV, and with its effect on each edge G₀W₀ would give about 1.09 eV."], "on_the_method": {"caveats": ["The numerical error is about ±0.06 eV, mostly from the basis."], "uncertainty_of_the_calculation": {"band gap": "0.06 eV"}}}, "run_times": {"this_calculation": ["G₀W₀@r²SCAN quasiparticle energies with their ground state, 5 runs (5 atoms): from 51 s (4 k-points, 446 bands, 100 eV screening cutoff) to 16 min (4 k-points, 1,760 bands, 260 eV screening cutoff) on 4 vCPUs (Intel Xeon), summing to 27 min.", "G₀W₀@r²SCAN quasiparticle energies with their ground state (5 atoms, 72 k-points, 446 bands, 100 eV screening cutoff): 12 min on 16 vCPUs (Intel Xeon).", "r²SCAN+rVV10 single point with band energies, 2 runs (5 atoms, 135 k-points): 18 s (bands at 2 k-points) and 24 s (bands at 21 k-points) on 4 vCPUs (Intel Xeon).", "r²SCAN single point, 2 runs (5 atoms): 7 s (192 k-points) and 11 s (48 k-points) on 4 vCPUs.", "r²SCAN single point with band energies, 3 runs (5 atoms, 135 k-points): from 7 s (bands at 2 k-points) to 29 s (bands at 110 k-points) on 4 vCPUs, summing to 46 s.", "r²SCAN+SOC single point with band energies (5 atoms, 72 k-points, with a search for the band edges over many further k-points): 2.0 min on 16 vCPUs (Intel Xeon).", "Together these used 5.6 vCPU-hours."]}}